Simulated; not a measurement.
{"formula": "FeNi2", "space_group": "Immm", "property": "Bader charges", "method": {"name": "r²SCAN, with Bader's analysis of the density", "program": "our DFT code", "known_error": "In our tests on over 100 crystals, our DFT code's and VASP's mean charges of an element differed by 0.01 e in the median, and by about 0.3 e at most, in perchlorates, where our DFT code's match a calculation with all the electrons."}, "notes": ["A Bader charge is not an oxidation state: in a salt it's usually smaller, and in an alloy it also counts how the atoms share the space.", "Our own script averages the atoms' charges, and gives any maximum of the density on a bond between two like atoms of a non-metal or metalloid to those atoms.", "Electrons between the atoms, as in an electride, count as an atom's unless the density has a maximum there.", "The remaining notes are on the crystal's structure and ground state.", "r²SCAN puts the magnetic metals Cr, Fe and Co too low in energy beside many of their compounds, so one that has been made can seem unstable, most of all where that element is among its competing phases.", "r²SCAN can give a metal moments that are too large, or that the real one lacks, and can choose the wrong order."], "values": {"mean_charges_e": {"Fe": 0.41, "Ni": -0.21}, "mean_basin_volumes_Å3": {"Fe": 10.4, "Ni": 11.2}}, "structure": {"cell": {"a": 2.524, "b": 3.425, "c": 7.596}, "sites": [["Fe", "2a", 0, 0, 0], ["Ni", "4i", 0, 0, 0.333]], "relaxed_in": "r²SCAN", "starting_structure": "a calculated one from the Alexandria database"}, "ground_state": {"method": "r²SCAN", "program": "our DFT code", "energy_above_hull_meV_per_atom": 37, "magnetic_order": "ferromagnetic"}, "notes_on_the_results": {"notes": ["The remaining notes are on the crystal's structure and ground state.", "Another structure of this formula, one from Alexandria in space group I4_1/amd, lies 22 meV per atom below the crystal."]}, "run_times": {"this_property": ["Our DFT code, r²SCAN single point with Bader charges (3 atoms, 6,561 k-points, spin-polarised): 55 s on 16 vCPUs (AMD EPYC)."]}}